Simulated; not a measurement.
{"formula": "TaWMo", "space_group": "I4mm", "property": "electric field gradients and quadrupole couplings", "method": {"name": "r²SCAN", "program": "dft", "known_error": "In our tests on 74 crystals, 83 quadrupole couplings of various elements lay typically 10% from the measured ones, and within 25% four times in five, though small ones can be far off."}, "notes": ["The gradients are for atoms at rest. Vzz is the tensor's principal value of largest size. A coupling is the size of eQVzz/h, for the isotope's tabulated quadrupole moment Q (Stone, IAEA, INDC(NDS)-0833, 2021).", "Spin–orbit coupling is left out, which can move the gradients at and beside Ta and W. In our tests it moved some heavy elements' by next to nothing, and Bi's in Bi₂Se₃ by over half.", "We haven't compared a gradient at W with measurement, so the known error doesn't cover it."], "caution": "Some of these results are doubtful; see the notes after them.", "values": {"sites": {"Ta": {"Vzz_1e21_V_per_m2": 1.34, "asymmetry": 0.0, "isotope": "181Ta", "quadrupole_coupling_size_MHz": 103, "highest_NQR_line_MHz": 22.0}, "W": {"Vzz_1e21_V_per_m2": -1.17, "asymmetry": 0.0}, "Mo": {"Vzz_1e21_V_per_m2": 0.51, "asymmetry": 0.0, "Vzz_axis": "along c", "isotope": "95Mo", "quadrupole_coupling_size_MHz": 0.274, "highest_NQR_line_MHz": 0.082}}}, "structure": {"cell": {"a": 3.193, "c": 9.645}, "sites": [["Ta", "2a", 0, 0, 0], ["W", "2a", 0, 0, 0.3279], ["Mo", "2a", 0, 0, 0.6693]], "relaxed_in": "r²SCAN", "starting_structure": "a calculated one from the Alexandria database"}, "ground_state": {"method": "r²SCAN", "program": "dft", "energy_above_hull_meV_per_atom": 7, "magnetic_order": "none"}, "notes_on_the_results": {"notes": ["At Mo, a coarser mesh of k-points changes the gradient by 6%.", "By Löwdin's projections, Mo's d orbitals hold 5.37 electrons, and dxy + dx²−y² − (dxz + dyz)/2 − dz² is +0.01, with z along the axis of Vzz. These counts move charge from anions to cations, so they compare only between sites with like neighbours, and to about 0.03 electron. A positive imbalance makes Vzz more positive, but uneven p orbitals, which aren't counted, often outweigh it.", "At Ta and W, a coarser mesh of k-points may change the gradient by up to a quarter, or by 0.04 × 10²¹ V/m² where it is small."]}, "run_times": {"this_property": ["r²SCAN single point with electric field gradients (3 atoms, 21,600 k-points): 17 s on 16 vCPUs (AMD EPYC).", "r²SCAN single point with electric field gradients (3 atoms, 7,776 k-points): 30 s on 4 vCPUs (AMD EPYC).", "r²SCAN single point (3 atoms, 4,608 k-points): 23 s on 4 vCPUs (AMD EPYC).", "Together these used 8.1 vCPU-minutes."]}}